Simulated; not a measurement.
{"formula": "Mg8Sn3Si", "space_group": "Pm-3m", "property": "band gap", "method": {"name": "HSE06, without phonons or spin–orbit coupling, but for the values that name the coupling", "program": "dft", "known_error": "In our tests on 27 semiconductors to which it gave under 1 eV, HSE06 missed the measured gap by 0.2 eV on average."}, "notes": ["The change that spin–orbit coupling makes to the gap is from HSE06 made self-consistent with it.", "The gap with the coupling is the one to compare with measurement.", "In our tests on 16 gaps under 4 eV, HSE06 with the coupling was 0.2 eV narrower than measured on average, and it can be 1 eV narrower in an ionic crystal.", "The remaining notes are on the crystal's structure and ground state.", "The ground state's two gaps alone don't show whether spin–orbit coupling has inverted the bands."], "caution": "Some of these results are doubtful; see the notes after them.", "values": {"band_gap_eV": 0.34, "gap_type": "direct", "valence_top_at": "Γ", "conduction_bottom_at": "Γ", "least_direct_gap_eV": 0.34, "band_gap_with_spin_orbit_eV": 0.2, "least_direct_gap_with_spin_orbit_eV": 0.2}, "structure": {"cell": {"a": 6.656}, "sites": [["Mg", "8g", 0.2445, 0.2445, 0.2445], ["Sn", "3c", 0, 0.5, 0.5], ["Si", "1a", 0, 0, 0]], "relaxed_in": "r²SCAN", "starting_structure": "a calculated one from the Alexandria database"}, "ground_state": {"method": "r²SCAN", "program": "dft", "energy_above_hull_meV_per_atom": 14, "band_gap_eV": 0.31, "band_gap_with_spin_orbit_eV": 0.18, "magnetic_order": "none"}, "notes_on_the_results": {"notes": ["In so narrow a gap the coupling may have inverted the bands, which this calculation doesn't check."]}, "run_times": {"this_property": ["HSE06 single point (12 atoms, 54 k-points): 9 s on 16 vCPUs (AMD EPYC).", "HSE06+SOC single point (12 atoms, 54 k-points): 65 s on 16 vCPUs (AMD EPYC).", "HSE06+SOC single point with band energies, 2 runs (12 atoms, 54 k-points, bands at 2 k-points): 86 to 87 s each on 32 vCPUs (AMD EPYC).", "Together these used 1.9 vCPU-hours."]}}